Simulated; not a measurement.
{"formula": "CaFe3Si2", "space_group": "P6/mmm", "property": "magnetic ground state among collinear orders", "method": {"name": "r²SCAN", "program": "dft", "known_error": "On metals of V to Ni other than oxides and halides in our tests, it told rightly whether a magnet has a net moment or is an antiferromagnet in 82 of 96, made strong magnets' net moments 14% too large on average, and gave moments to 13 of 22 that have no magnetic order. Its competing phases and elements may have used any of our builds. Put on one zero, their energies agreed within 0.13 meV per atom in nine of ten, but about one magnetic run in fifty ended in another state."}, "notes": ["The moments are spins alone, and a site's is that within a sphere whose radius is about 0.4 of its atom's shortest bond.", "r²SCAN puts the magnetic metals Cr, Fe and Co too low in energy beside many of their compounds, so one that has been made can seem unstable, most of all where that element is among its competing phases.", "Plain r²SCAN's moments in the antiferromagnetic metals that we tested were about right where the measured ones are large, but 1 to 2 μB too high where those are about 2 μB or less. Plain r²SCAN also gives moments, small or large, to many metals that have no magnetic order."], "caution": "Some of these results are doubtful; see the notes after them.", "structure": {"cell": {"a": 5.15, "c": 3.812}, "sites": [["Ca", "1a", 0, 0, 0], ["Fe", "3g", 0.5, 0, 0.5], ["Si", "2c", "1/3", "2/3", 0]], "relaxed_in": "r²SCAN", "starting_structure": "a calculated one from the Alexandria database"}, "values": {"magnetic_order": "antiferromagnetic", "kind_of_order_is_decided_in_this_method": true, "net_moment_μB_per_formula_unit": 0.0, "site_moments_μB": {"Fe": [2.35, -2.35]}, "list_of_orders": [{"order": "the ground state's order (spins opposed in none of the Fe–Fe pairs at 2.55 Å, all at 3.81 Å and none at 4.41 Å)", "energy_meV_per_magnetic_atom": -64}, {"order": "parallel spins", "energy_meV_per_magnetic_atom": 0}, {"order": "spins opposed in 1/3 of the Fe–Fe pairs at 2.55 Å, all at 3.81 Å and 2/3 at 4.41 Å", "energy_meV_per_magnetic_atom": 46}, {"order": "spins opposed in 1/3 of the Fe–Fe pairs at 2.55 Å, none at 3.81 Å and 2/3 at 4.41 Å", "energy_meV_per_magnetic_atom": 105}]}, "ground_state": {"method": "r²SCAN", "program": "dft", "energy_above_hull_meV_per_atom": 96}, "notes_on_the_results": {"notes": ["By their coarse meshes of k-points, the list's energies can be several meV off.", "Another structure of this formula, one from Alexandria in space group P6_3/mmc, lies 80 meV per atom below the crystal.", "Spins are parallel out to 2.57 Å, and opposed in all of the Fe–Fe pairs at 3.81 Å and in none at 4.46 Å. The spins form alternating (001) layers, 3.8 Å apart.", "This is the lowest state found from 14 collinear starts. The list's distances and energies, per Fe, are from rougher runs with fewer k-points, on the structure relaxed from parallel spins. With the two compared states relaxed and with the full k-points, this state lies 72 meV per Fe below parallel spins. The list leaves out further states, from +152 up."]}}